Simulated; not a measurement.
{"formula": "ZnNi2TeO6", "space_group": "Pnnm", "property": "refractive index and optical absorption", "method": {"name": "r²SCAN+U by independent particles, moved to HSE06's gap, without excitons, local fields, phonons or spin–orbit coupling", "program": "dft", "known_error": "We have no test on magnets, and in our tests on 54 other crystals with direct gaps over 1.2 eV, it missed the refractive index measured below the gap by 3% on average."}, "notes": ["In a magnet one shift for all transitions is crude, and those within an ion's own shell, which colour many such crystals, are missing. If p, d or f levels of Te form a band edge, spin–orbit coupling mixes them, which can brighten a weak or forbidden transition, though not one that parity forbids, and can shrink the spread between polarisations.", "The onsets share the error of HSE06's gap. In our tests on 44 magnetic insulators of 3d metals, HSE06 missed the measured gap, mostly an edge of absorption, by 0.7 eV on average, and was usually too wide.", "The remaining notes are on the crystal's structure and ground state.", "In our tests on oxides of divalent Mn or Ni, the gap in r²SCAN with a U was mostly too narrow, by up to 1.8 eV.", "r²SCAN+U can choose the wrong magnetic order, or give one to a crystal that really has none."], "values": {"refractive_index_at_long_wavelengths": 2.0, "electronic_permittivity": 4.02, "refractive_index_at_589_nm": 2.05, "refractive_index_at_589_nm_by_polarisation": {"along a": 2.04, "along b": 2.08, "along c": 2.03}, "birefringence_at_long_wavelengths": 0.052, "birefringence_at_589_nm": 0.051, "abbe_number": 27, "onset_of_direct_absorption_at_1_per_μm_eV": 3.51, "onset_above_band_gap_eV": 0.4, "onset_of_direct_absorption_at_10_per_μm_eV": 4.73, "direct_absorption_at_589_nm_per_μm": 0, "efficiency_of_an_ideal_solar_cell_0.5_μm_thick_by_direct_absorption_percent": 1.3}, "structure": {"cell": {"a": 5.034, "b": 5.146, "c": 8.424}, "sites": [["Zn", "2a", 0, 0, 0], ["Ni", "4f", 0, 0.5, 0.3], ["Te", "2b", 0, 0, 0.5], ["O", "4g", 0.3094, 0.1757, 0], ["O", "8h", 0.2222, 0.1661, 0.3421]], "relaxed_in": "r²SCAN+U (U = 2.4 eV on Ni)", "starting_structure": "a calculated one from the Alexandria database"}, "ground_state": {"method": "r²SCAN+U", "program": "dft", "energy_above_hull_meV_per_atom": 58, "magnetic_order": "antiferromagnetic"}, "notes_on_the_results": {"notes": ["Every transition is moved up by 1.00 eV, which makes the least direct gap 3.16 eV, as in HSE06. The band gap in HSE06 is 3.12 eV, and without phonons nothing is absorbed between the two.", "The transition across r²SCAN+U's least direct gap, at Γ, is weak: its Kane energy 2|p|²/m is 0.08 eV, as a mean over polarisations (0.24 along a, 0.00 along b and 0.00 along c). The first transition at that point whose mean Kane energy is 1 eV or more lies 1.61 eV higher.", "Direct absorption that is under 1 per μm, but can still matter in a thick piece, begins at the least direct gap of 3.16 eV.", "Some polarisation reaches 1 per μm at 3.37 eV, and at 3.92 eV all of them do, a spread of 0.55 eV. By axis, it is first reached at 3.92 eV along a, 3.69 eV along b and 3.37 eV along c.", "Up to 10 eV, the mean ε₂, smoothed, has peaks of 3.2 at 5.6 eV and 3.3 at 7.7 eV.", "Sunlight (AM1.5G) offers 1.3 mA/cm² above the band gap of 3.12 eV, of which a film 500 nm thick on a mirror, with no reflection at its front, absorbs 0.5. With only the radiative loss of a perfect absorber with that gap, a film's efficiency would be 1.3%."]}, "run_times": {"this_property": ["HSE06 single point with band energies (20 atoms, 32 k-points, bands at 2 k-points, spin-polarised): 77 s on 16 vCPUs (AMD EPYC).", "r²SCAN+U single point with independent-particle optics, 2 runs (20 atoms, 180 k-points, spin-polarised): 67 s (1 k-point for the optics, 48 empty bands) and 12 min (72 empty bands) on 16 vCPUs (AMD EPYC).", "Together these used 3.9 vCPU-hours."]}}